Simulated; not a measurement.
{"formula": "PdPb2", "space_group": "I4/mcm", "property": "relaxed structure and ground state", "method": {"name": "optB88-vdW", "program": "VASP 6.6.1", "in_general": "The crystal is relaxed with density functional theory in VASP, a plane-wave PAW code, using optB88-vdW, a nonlocal van der Waals functional, with spin. DFT starts from a learned potential's guess (PET-MAD or PET-OMat) where that lies near the starting structure, and from the starting structure too where the guess goes far. A few collinear magnetic orders are tried wherever a moment survives, and the relaxation keeps the starting symmetry unless such an order lowers it. All this is at 0 K, for perfectly ordered crystals, without zero-point energy, spin–orbit coupling or a Hubbard U. VASP gives the energies, forces and stresses, and our own optimiser moves the atoms and the cell, with the stress corrected for the finite cutoff."}, "values": {"volume_Å3_per_atom": 24.29, "density_g_per_cm3": 11.87, "formation_energy_eV_per_atom": -0.189, "band_gap_eV": 0.0, "magnetic_order": "none"}, "structure": {"cell": {"a": 7.006, "c": 5.938}, "sites": [["Pd", "4a", 0, 0, 0.25], ["Pb", "8h", 0.1627, 0.6627, 0]], "relaxed_in": "optB88-vdW", "starting_structure": "a measured one from the Crystallography Open Database", "before_relaxation": {"space_group": "I4/mcm", "cell": {"a": 6.865, "c": 5.844}, "sites": [["Pd", "4a", 0, 0, 0.25], ["Pb", "8h", 0.1636, 0.6636, 0]]}}, "measured": ["Measured at an unlisted temperature: a = 6.865 Å and c = 5.844 Å (Havinga et al., Journal of the Less-Common Metals 27, 169, 1972; COD 1524520). The relaxed volume is 5.8% larger. In the measured cell, the relaxed fractional coordinates put every atom within 0.01 Å of its measured place."], "notes_on_the_results": {"notes": ["Relaxed PdPb₂: space group I4/mcm, 6 atoms in the primitive cell, 24.29 Å³ per atom, 11.87 g/cm³", "Neighbours: Pd has 2 Pd at 2.97 Å and 8 Pb at 3.01 Å. Pb has 4 Pd at 3.01 Å and 11 Pb at 3.22 to 3.74 Å.", "Formation energy: −0.189 eV per atom, from fcc Pd (space group Fm-3m, ferromagnetic in optB88-vdW, unlike the real metal) and fcc Pb (space group Fm-3m).", "Magnetism: no moments. No lower state came from starting with parallel spins.", "Band gap (optB88-vdW): none, so it is a metal. The density of states at the Fermi level, averaged over about 0.1 eV, is 0.55 per eV per atom."]}, "run_times": {"this_calculation": ["VASP, optB88-vdW single point, 4 runs (6 atoms): from 37 s (32 k-points, spin-polarised, light settings) to 92 s (7×7×7 k-mesh) on 16 vCPUs, summing to 4.5 min.", "The learned potential PET-OMat, finite-difference Hessian to precondition DFT's relaxation, 2 runs (6 atoms): 8 to 9 s each on 4 vCPUs (Intel Xeon).", "VASP, optB88-vdW relaxation, 2 runs (6 atoms, 4 steps): 2.7 min (5×5×5 k-mesh) and 4.7 min (7×7×7 k-mesh) on 16 vCPUs (AMD EPYC).", "VASP, optB88-vdW single point with band energies (6 atoms, 7×7×7 k-mesh, bands at 95 k-points): 2.7 min on 16 vCPUs (AMD EPYC).", "Together these used 3.9 vCPU-hours."]}}